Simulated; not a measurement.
{"formula": "Ba4CaCu2O6(CO3)", "space_group": "Amm2", "property": "Seebeck coefficient against doping and temperature", "of": {"carriers": "electrons"}, "method": {"name": "Boltzmann equation at a constant relaxation time, on HSE06's bands with spin–orbit coupling, as our own script fitted them to its levels and r²SCAN's", "program": "The DFT code and BoltzTraP2 26.3.1", "known_error": "In our tests on 16 doped crystals with gaps under 1 eV in r²SCAN, it missed 66 measured coefficients by 20 μV/K in the median, and nine in ten by under 70."}, "notes": ["BoltzTraP2 interpolated the bands from 213 k-points that symmetry leaves distinct, and misses further points near the edges by about 1 meV.", "Each mass is that of one parabolic band with as many electrons and the same conductivity or Seebeck coefficient.", "While one sign of carrier conducts, the coefficient depends on how the relaxation time changes with energy, and not on its length. The second set of values has scattering in proportion to the density of states, which in doped crystals missed measurements by more, nearly always falling short, and sometimes had the wrong sign.", "The highest power factor is sought among the dopings of 10¹⁷ to 10²¹ per cm³ that give the coefficient the carriers' own sign, and leave the Fermi level within 0.5 eV of the gap.", "Doping only moves the Fermi level in the static crystal's bands, which is crude at 10²¹ per cm³. Phonon drag and polarons are left out, and whether the crystal can be so doped or so heated isn't calculated."], "caution": "Some of these results are doubtful; see the notes after them.", "values": {"net_doping_per_cm3": [1e+18, 1e+19, 1e+20, 1e+21], "seebeck_coefficient_microvolt_per_K": {"300 K": [-550, -352, -156, -32], "600 K": [-614, -415, -219, -64], "900 K": [-656, -458, -262, -89]}, "seebeck_coefficient_with_scattering_by_density_of_states_microvolt_per_K": {"300 K": [-538, -340, -146, 19], "600 K": [-592, -394, -195, -1], "900 K": [-622, -424, -224, -28]}, "seebeck_coefficient_by_axis_microvolt_per_K": {"a": {"300 K": [-444, -244, -34, -182], "600 K": [-516, -318, -128, -243], "900 K": [-649, -453, -284, -235]}, "b": {"300 K": [-550, -352, -156, -33], "600 K": [-614, -416, -219, -65], "900 K": [-657, -459, -262, -90]}, "c": {"300 K": [-550, -352, -156, -32], "600 K": [-614, -415, -218, -63], "900 K": [-656, -458, -261, -88]}}, "conductivity_over_relaxation_time_1e18_per_ohm_m_s": {"300 K": [0.028, 0.28, 2.7, 19], "600 K": [0.026, 0.25, 2.5, 18], "900 K": [0.022, 0.22, 2.2, 16]}, "conductivity_over_relaxation_time_by_axis_1e18_per_ohm_m_s": {"a": {"300 K": [4e-05, 0.00037, 0.0019, 0.0035], "600 K": [1.5e-05, 0.00015, 0.001, 0.0064], "900 K": [1e-05, 9.9e-05, 0.00085, 0.0089]}, "b": {"300 K": [0.043, 0.43, 4.2, 29], "600 K": [0.039, 0.39, 3.8, 28], "900 K": [0.034, 0.34, 3.3, 25]}, "c": {"300 K": [0.041, 0.41, 4.0, 28], "600 K": [0.037, 0.37, 3.6, 26], "900 K": [0.033, 0.32, 3.2, 23]}}, "fermi_level_above_the_conduction_band_bottom_eV": {"300 K": [-0.11, -0.05, 0.02, 0.24], "600 K": [-0.27, -0.15, -0.01, 0.22], "900 K": [-0.44, -0.26, -0.07, 0.19]}, "conductivity_mass_in_electron_masses": {"300 K": [1.0, 1.0, 1.0, 1.5], "600 K": [1.1, 1.1, 1.1, 1.6], "900 K": [1.3, 1.3, 1.3, 1.8]}, "seebeck_mass_in_electron_masses": {"300 K": [1.6, 1.5, 1.4, 1.1], "600 K": [1.3, 1.3, 1.2, 1.1], "900 K": [1.2, 1.2, 1.2, 1.0]}, "highest_power_factor_over_relaxation_time_1e10_W_per_m_K2_s": {"300 K": 6.7, "600 K": 13, "900 K": 18}, "doping_at_that_power_factor_per_cm3": {"300 K": 8e+19, "600 K": 2e+20, "900 K": 3e+20}, "seebeck_coefficient_at_that_power_factor_microvolt_per_K": {"300 K": -172, "600 K": -171, "900 K": -174}, "gap_of_these_bands_eV": 2.09}, "structure": {"cell": {"a": 8.188, "b": 8.032, "c": 8.271}, "sites": [["Ba", "8f", 0.2333, 0.2479, 0], ["Ca", "2a", 0, 0, 0.254], ["Cu", "2a", 0, 0, 0.7512], ["Cu", "2b", 0.5, 0, 0.2672], ["C", "2b", 0.5, 0, 0.7776], ["O", "2a", 0, 0, 0.5295], ["O", "2a", 0, 0, 0.9748], ["O", "2b", 0.5, 0, 0.9342], ["O", "4c", 0.2812, 0, 0.2641], ["O", "4c", 0.3624, 0, 0.702], ["O", "4d", 0, 0.2253, 0.7513]], "relaxed_in": "r²SCAN", "starting_structure": "a calculated one from the Materials Project"}, "ground_state": {"method": "r²SCAN", "program": "dft", "energy_above_hull_meV_per_atom": 0, "magnetic_order": "none"}, "notes_on_the_results": {"notes": ["The bands are r²SCAN's, corrected by a fit to HSE06's own levels at 37 k-points. Near the edges the fit misses a point that is left out of it by about 4 meV, on average.", "The bands have a gap of 2.09 eV, against a gap of 0.55 eV in r²SCAN with spin–orbit coupling.", "Within 0.3 eV of their bottom, the conduction bands have minima at the zone-boundary point k = (0.5, 0, 1) (one valley) and at Γ (one valley, 0.26 eV higher). Here k is in the reciprocal axes of the conventional cell. Valleys with a barrier of under 15 meV between them count as one.", "The values without an axis are for grains of all orientations side by side. It can conduct under 5% as well along a as it does at best, so the coefficient there is of little use.", "The remaining notes are on the crystal's structure and ground state.", "At its size, the gap in r²SCAN is typically 20 to 40% too narrow, by our tests, and can be under half the real one."]}, "run_times": {"this_property": ["r²SCAN+SOC single point with band energies, 7 runs (17 atoms, 72 k-points): from 21 s (bands at 7 k-points) to 61 s (bands at 64 k-points) on 16 vCPUs (AMD EPYC), summing to 4.8 min.", "Gaussian-process model of a hybrid's correction to the bands, 3 runs: 1 to 2 s each on 4 vCPUs, summing to 5 s.", "HSE06+SOC single point with band energies, 2 runs (17 atoms, 16 k-points, light settings): 3.4 min (bands at 12 k-points) and 4.4 min (bands at 18 k-points) on 16 vCPUs (AMD EPYC).", "BoltzTraP2, band interpolation and Boltzmann transport (17 atoms, 14 bands, 213 irreducible k-points): 5 s on 4 vCPUs (Intel Xeon).", "BoltzTraP2, band interpolation and search for valleys (17 atoms, 14 bands, 213 irreducible k-points): 2 s on 4 vCPUs (Intel Xeon).", "Together these used 3.4 vCPU-hours."]}}